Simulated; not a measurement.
{"formula": "V4Mo3Sn", "space_group": "P4/mmm", "property": "electric field gradients and quadrupole couplings", "method": {"name": "r²SCAN", "program": "dft", "known_error": "In our tests on 74 crystals, 83 quadrupole couplings of various elements lay typically 10% from the measured ones, and within 25% four times in five, though small ones can be far off."}, "notes": ["The gradients are for atoms at rest. Vzz is the tensor's principal value of largest size. A coupling is the size of eQVzz/h, for the isotope's tabulated quadrupole moment Q (Stone, IAEA, INDC(NDS)-0833, 2021). A site's number counts its element's sites in the structure's order.", "Spin–orbit coupling is left out, which can move the gradients at and beside Sn. In our tests it moved some heavy elements' by next to nothing, and Bi's in Bi₂Se₃ by over half."], "caution": "Some of these results are doubtful; see the notes after them.", "structure": {"cell": {"a": 4.392, "c": 6.214}, "sites": [["V", "4i", 0, 0.5, 0.2326], ["Mo", "1a", 0, 0, 0], ["Mo", "1b", 0, 0, 0.5], ["Mo", "1c", 0.5, 0.5, 0], ["Sn", "1d", 0.5, 0.5, 0.5]], "relaxed_in": "r²SCAN", "starting_structure": "a calculated one from the Alexandria database"}, "values": {"sites": {"V": {"Vzz_1e21_V_per_m2": -2.58, "asymmetry": 0.91, "Vzz_axis": "at right angles to c", "isotope": "51V", "quadrupole_coupling_size_MHz": 3.25, "highest_NQR_line_MHz": 0.634}, "Mo1": {"Vzz_1e21_V_per_m2": 0.5, "asymmetry": 0.0, "isotope": "95Mo", "quadrupole_coupling_size_MHz": 0.267, "highest_NQR_line_MHz": 0.08}, "Mo2": {"Vzz_1e21_V_per_m2": -8.24, "asymmetry": 0.0, "isotope": "95Mo", "quadrupole_coupling_size_MHz": 4.39, "highest_NQR_line_MHz": 1.32}, "Mo3": {"Vzz_1e21_V_per_m2": 16.3, "asymmetry": 0.0, "isotope": "95Mo", "quadrupole_coupling_size_MHz": 8.66, "highest_NQR_line_MHz": 2.6}, "Sn": {"Vzz_1e21_V_per_m2": 1.86, "asymmetry": 0.0}}}, "ground_state": {"method": "r²SCAN", "program": "dft", "energy_above_hull_meV_per_atom": 61, "magnetic_order": "none"}, "notes_on_the_results": {"notes": ["By Löwdin's projections, V's d orbitals hold 3.93 electrons, and dxy + dx²−y² − (dxz + dyz)/2 − dz² is −0.09, with z along the axis of Vzz. These counts move charge from anions to cations, so they compare only between sites with like neighbours, and to about 0.03 electron. A positive imbalance makes Vzz more positive, but uneven p orbitals, which aren't counted, often outweigh it.", "At Mo1, Mo2, Mo3 and Sn, a coarser mesh of k-points may change the gradient by up to a quarter, or by 0.04 × 10²¹ V/m² where it is small.", "Where the asymmetry is near 1, Vzz's sign and axis say little."]}, "run_times": {"this_property": ["r²SCAN single point with electric field gradients (8 atoms, 3,380 k-points): 18 s on 16 vCPUs (AMD EPYC).", "r²SCAN single point with electric field gradients (8 atoms, 1,536 k-points): 24 s on 4 vCPUs (AMD EPYC).", "r²SCAN single point (8 atoms, 720 k-points): 18 s on 4 vCPUs (AMD EPYC).", "Together these used 7.6 vCPU-minutes."]}}